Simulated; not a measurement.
{"formula": "Cr4GeS8", "space_group": "F-43m", "property": "refractive index and optical absorption", "method": {"name": "r²SCAN by independent particles, moved to HSE06's gap, without excitons, local fields, phonons or spin–orbit coupling", "program": "dft", "known_error": "We have no test on magnets, and in our tests on 54 other crystals with direct gaps over 1.2 eV, it missed the refractive index measured below the gap by 3% on average."}, "notes": ["In a magnet one shift for all transitions is crude, and those within an ion's own shell, which colour many such crystals, are missing. Its magnetic order, with its orbitals, has less symmetry than the given structure, and so adds to any difference between polarisations. Domains, or warmth, would average that part out.", "HSE06 can open a false gap in a magnetic chalcogenide, pnictide or intermetallic compound of V, Cr, Fe, Co or Ni that is really a metal, or make a real gap far too wide: in one of our tests three times the measured one.", "The onsets share the error of HSE06's gap. In our tests on 44 magnetic insulators of 3d metals, HSE06 missed the measured gap, mostly an edge of absorption, by 0.7 eV on average, and was usually too wide.", "The remaining notes are on the crystal's structure and ground state.", "r²SCAN can choose the wrong magnetic order, or give one to a crystal that really has none."], "caution": "Some of these results are doubtful; see the notes after them.", "values": {"refractive_index_at_long_wavelengths": 3.2, "electronic_permittivity": 10.2, "refractive_index_at_589_nm": 3.32, "abbe_number": null, "onset_of_direct_absorption_at_1_per_μm_eV": 0.86, "onset_above_band_gap_eV": 0.02, "onset_of_direct_absorption_at_10_per_μm_eV": 1.86, "direct_absorption_at_589_nm_per_μm": 14, "efficiency_of_an_ideal_solar_cell_0.5_μm_thick_by_direct_absorption_percent": 26.1}, "structure": {"cell": {"a": 9.866}, "sites": [["Cr", "16e", 0.385, 0.385, 0.385], ["Ge", "4a", 0, 0, 0], ["S", "16e", 0.1333, 0.1333, 0.1333], ["S", "16e", 0.6201, 0.6201, 0.6201]], "relaxed_in": "r²SCAN", "starting_structure": "a calculated one, made by putting other elements into a structure from the Materials Project or the Crystallography Open Database and relaxing it with the learned potential PET-OMat"}, "ground_state": {"method": "r²SCAN", "program": "dft", "energy_above_hull_meV_per_atom": 19, "magnetic_order": "antiferromagnetic"}, "notes_on_the_results": {"notes": ["Every transition is moved up by 0.34 eV, which makes the least direct gap 0.86 eV, as in HSE06. The band gap in HSE06 is 0.84 eV, and without phonons nothing is absorbed between the two.", "The transition across r²SCAN's least direct gap is weak: its Kane energy 2|p|²/m is 0.49 eV, as a mean over polarisations. That is summed over the 2 transitions within about 0.03 eV of the lowest. The first transition at that point whose mean Kane energy is 1 eV or more lies 1.88 eV higher.", "The polarisations' onsets lie close together: their spread, from where one reaches 1 per μm to where all do, is 0.05 eV.", "Up to 8 eV, the mean ε₂, smoothed by 0.1 eV, has a peak of 12 at 4.3 eV.", "Light of 589 nm lies above the direct gap, so the index there is the real part of a complex one, which we haven't tested and which can change fast with the wavelength. The mean index doesn't rise from 656 nm to 486, where it is 3.57 and 3.27, so it has no Abbe number.", "Sunlight (AM1.5G) offers 52.5 mA/cm² above the band gap of 0.84 eV, of which a film 500 nm thick on a mirror, with no reflection at its front, absorbs 51.4. With only the radiative loss of a perfect absorber with that gap, a film's efficiency would be 26.1%.", "The order of its spins splits polarisations that the given structure makes alike, so the spread of the onsets is unsure, and the birefringence may owe something to that order.", "The remaining notes are on the crystal's structure and ground state.", "In its magnetic order, a distortion strains the crystal by up to 0.8% and shifts atoms by up to 0.04 Å, which is averaged out in the structure that is given.", "Without a U, the gap in r²SCAN of a compound with moments on an open d shell can be several times too narrow."]}, "run_times": {"this_property": ["HSE06 single point with band energies (26 atoms, 3×3×3 k-mesh, bands at 5 k-points, spin-polarised): 1.9 min on 16 vCPUs (AMD EPYC).", "PBEsol+U single point, 6 runs (26 atoms, 8 k-points, spin-polarised): 15 to 22 s each on 4 vCPUs (AMD EPYC), summing to 1.9 min.", "PBEsol+U search for the lowest filling of the orbitals (26 atoms, 8 k-points, spin-polarised, light settings): 35 s on 4 vCPUs (AMD EPYC).", "HSE06 single point with band energies (26 atoms, 3×3×3 k-mesh, bands at 5 k-points, spin-polarised): 5.8 min on 32 vCPUs (AMD EPYC).", "r²SCAN single point with independent-particle optics, 2 runs (26 atoms, 216 k-points, spin-polarised): 75 s (1 k-point for the optics, 76 empty bands) and 22 min (135 empty bands, k·p interpolation between the k-points) on 16 vCPUs (AMD EPYC).", "Together these used 9.9 vCPU-hours."]}}